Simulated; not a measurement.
{"reaction": "Ta(NtBu)H3 → Ta(NtBu)H2 + H", "what": "Loss of H from (tert-butylimido)trihydridotantalum as a radical, in the gas", "ligands": {"NtBu": "tert-butylimido"}, "about": "Each species is calculated as one uncharged molecule in vacuum, in its lowest form found, whatever its form in a real solid, liquid or vapour. Molecules are chosen to fill series, and some have never been made.", "series": ["Loss of H from M(NtBu)H3 as a radical, in the gas", "Loss of X from Ta(NtBu)X3 as a radical, in the gas", "Loss of H from TaH3Z (Z doubly bound) as a radical, in the gas"], "method": {"program": "The DFT code, in Gaussian basis sets, with all electrons and scalar relativity (X2C).", "structures": "Shapes, conformers and spins were searched with the learned potential OrbMol-v2. The lowest few of each spin were then relaxed in PBE0-D3(BJ), which also gave the harmonic vibrations. That used x2c-TZVPPall on C and H, and the energies' basis on other atoms.", "energies": "Single points on those structures, each with a search for lower electronic states, in x2c-TZVPPall (quadruple zeta from K on) with added diffuse functions, and with no counterpoise correction. Open shells are unrestricted, and so is a singlet where that lowers it. Each species has the spin that is lowest in ωB97M-V, which is the main method. ωB97M(2) is a double hybrid. Its second-order term can fail badly for a partly filled d shell, above all in the first row.", "CCSD(T)": "On restricted Hartree–Fock orbitals, in x2c-TZVPPall, plus MP2's change on going to x2c-QZVPPall with added diffuse functions. Hf to Hg instead have cc-pwCVTZ-PP and cc-pwCVQZ-PP, with core potentials. The valence is correlated, with any shells just under it, and the rest is frozen. It isn't extrapolated to a complete basis.", "thermal_terms": "An ideal gas at 1 bar, of rigid rotors with PBE0-D3(BJ)'s unscaled harmonic vibrations. The entropy of modes under about 100 cm⁻¹ is damped by Grimme's formula. Only one conformer counts, so entropies and free energies of floppy molecules are rough. All the methods share these terms, and the spin–orbit shift.", "charges_and_bond_orders": "Intrinsic charges and spin populations come from the DFT code's own form of intrinsic atomic orbitals, and bond orders are Wiberg–Mayer indices in similar orbitals.", "spin_orbit_coupling": "Its shift is that of self-consistent two-component PBE0, in a triple-zeta basis with spin–orbit core potentials on heavy atoms. A light degenerate radical has its first-order lowering instead, and a free F, Cl or Br atom has its hydride's shift plus that lowering (an atom's from the DFT code's built-in PBE atom)."}, "check_against_measurements": "This reaction counts as unchecked, as the check had too few cases like it. On 30 measured transition metals' bond enthalpies (nearly all to F, Cl or methyl, and none of them to Zr or Hf), ωB97M-V is off by a mean of 18 kJ/mol (4.8%), and passes the marks that were set beforehand.", "check_of_the_search": "Of 139 random reactions that were searched again, with 2.5 times the effort and other random starts, 0 of 263 species and 2 of 32 saddles came out over 4 kJ/mol lower. The largest fall in a barrier was 41 kJ/mol (13%). The reaction enthalpies moved by a mean of 0.1 kJ/mol (0.04%). That leaves out 1 whose repeat hadn't ended.", "products_less_reactants": {"enthalpy_at_298_K_kJ_per_mol": {"ωB97M-V": 336.2, "PBE0-D3(BJ)": 324.0, "r²SCAN-D4": 327.1, "ωB97M(2)": 338.0, "CCSD(T)": 338.0}, "agreement": "The 5 values agree on its sign. They span 14 kJ/mol, or 4% of ωB97M-V's.", "its_parts_kJ_per_mol": {"ωB97M-V electronic energy": 351.8, "spin–orbit shift": -1.0, "PBE0-D3(BJ) zero-point energy": -20.2, "heating to 298 K": 5.6}, "PBE0-D3(BJ)_entropy_at_298_K_J_per_mol_K": 126, "ωB97M-V_Gibbs_energy_at_1_bar_kJ_per_mol": {"298 K": 299, "500 K": 272, "700 K": 245}, "D3(BJ)_dispersion's_part_of_PBE0's_value_kJ_per_mol": 2.0}, "the_broken_bond_in_PBE0-D3(BJ)": {"ligand": "H", "distances_Å": {"Ta–H": 1.781}, "bond_order": 0.87, "relaxed_force_constant_N_per_m": 193, "ligand's_intrinsic_charge_e": -0.31, "ligand's_Bader_charge_e": -0.51, "electronic_energy_to_part_the_unrelaxed_fragments_kJ_per_mol": 341, "their_relaxation_afterwards_kJ_per_mol": {"the rest": -2, "the ligand": 0}}, "ceilings_on_the_rate": {"method": "A rough ceiling, as no path was searched: the equilibrium constant, times the rate at which the two products would rejoin if every collision of hard spheres 5 Å across did so, and at most kT/h. A barrier to rejoining, a change of spin or the need to line up makes the real rate lower, perhaps by powers of ten. It's the forward rate alone, in the high-pressure limit, so a small molecule at a reactor's pressure can be far slower, and a surface far faster. The rates aren't checked against measurements, and an error of 10 kJ/mol changes one 8-fold at 300 °C. The methods share their entropies, whose error can be tenfold too, and isn't in the spread.", "200 °C": {"log10_of_the_rate_per_s": {"ωB97M-V": -19.9, "PBE0-D3(BJ)": -18.5, "r²SCAN-D4": -18.9, "ωB97M(2)": -20.1, "CCSD(T)": -20.1}, "spread_across_methods_in_powers_of_ten": 1.6, "in_ωB97M-V": {"set_by": "the products' parting", "ΔH_kJ_per_mol": 338, "log10_of_the_prefactor_of_exp(−ΔH/RT)_per_s": 17.5}}, "300 °C": {"log10_of_the_rate_per_s": {"ωB97M-V": -13.4, "PBE0-D3(BJ)": -12.3, "r²SCAN-D4": -12.6, "ωB97M(2)": -13.5, "CCSD(T)": -13.5}, "spread_across_methods_in_powers_of_ten": 1.3, "in_ωB97M-V": {"set_by": "the products' parting", "ΔH_kJ_per_mol": 339, "log10_of_the_prefactor_of_exp(−ΔH/RT)_per_s": 17.5}}, "400 °C": {"log10_of_the_rate_per_s": {"ωB97M-V": -8.8, "PBE0-D3(BJ)": -7.9, "r²SCAN-D4": -8.1, "ωB97M(2)": -9.0, "CCSD(T)": -9.0}, "spread_across_methods_in_powers_of_ten": 1.1, "in_ωB97M-V": {"set_by": "the products' parting", "ΔH_kJ_per_mol": 340, "log10_of_the_prefactor_of_exp(−ΔH/RT)_per_s": 17.5}}}, "species": [{"species": "Ta(NtBu)H3", "name": "(tert-butylimido)trihydridotantalum", "formula": "C4H12NTa", "spin": "singlet", "starts_relaxed": {"by the learned potential": 24, "by DFT, until clearly higher": 2}, "in_PBE0-D3(BJ)": {"bonds_to_the_centre": [{"ligand": "NtBu", "count": 1, "distances_Å": {"Ta–N": 1.732}, "bond_order": 2.32, "relaxed_force_constant_N_per_m": 840, "ligand's_intrinsic_charge_e": -0.22}, {"ligand": "H", "count": 3, "distances_Å": {"Ta–H": 1.781}, "bond_order": 0.87, "relaxed_force_constant_N_per_m": 193, "ligand's_intrinsic_charge_e": -0.31}], "angles_degrees": {"H–Ta–H": [116], "H–Ta–N": [102]}, "centre's_charge_e": {"intrinsic": 1.15, "Bader": 2.23}, "dipole_moment_D": 0.28, "highest_filled_level_eV": -7.74, "orbital_gap_eV": 5.94, "zero_point_energy_kJ_per_mol": 383.9, "entropy_at_298_K_J_per_mol_K": 390, "strongest_harmonic_infrared_bands_[cm⁻¹,km/mol]": [[671, 114], [737, 105], [1351, 289], [1825, 687], [1855, 202]], "atoms_Å": "Ta 0.000 0.000 0.000; C 0.685 3.840 -0.491; C 0.767 2.976 0.765; C 2.188 2.989 1.323; C -0.219 3.477 1.817; N 0.422 1.627 0.418; H 1.375 3.471 -1.252; H 0.945 4.874 -0.257; H -0.325 3.820 -0.902; H 2.255 2.355 2.209; H 2.894 2.618 0.579; H 2.477 4.005 1.600; H 0.018 4.505 2.099; H -1.237 3.448 1.427; H -0.173 2.852 2.710; H -1.732 0.158 -0.381; H 0.392 -0.877 1.499; H 1.073 -0.314 -1.386"}}, {"species": "Ta(NtBu)H2", "name": "(tert-butylimido)dihydridotantalum", "formula": "C4H11NTa", "spin": "doublet", "⟨S²⟩_in_ωB97M-V": 0.755, "starts_relaxed": {"by the learned potential": 32, "by DFT, until clearly higher": 2}, "in_PBE0-D3(BJ)": {"bonds_to_the_centre": [{"ligand": "NtBu", "count": 1, "distances_Å": {"Ta–N": 1.735}, "bond_order": 2.32, "relaxed_force_constant_N_per_m": 823, "ligand's_intrinsic_charge_e": -0.25}, {"ligand": "H", "count": 2, "distances_Å": {"Ta–H": 1.785}, "bond_order": 0.85, "relaxed_force_constant_N_per_m": 186, "ligand's_intrinsic_charge_e": -0.32}], "angles_degrees": {"H–Ta–H": [121], "H–Ta–N": [103]}, "centre's_charge_e": {"intrinsic": 0.89, "Bader": 1.78}, "centre's_intrinsic_spin_population": 1.12, "dipole_moment_D": 1.36, "highest_filled_level_eV": -5.42, "orbital_gap_eV": 3.58, "zero_point_energy_kJ_per_mol": 363.7, "entropy_at_298_K_J_per_mol_K": 401, "strongest_harmonic_infrared_bands_[cm⁻¹,km/mol]": [[1347, 284], [1798, 356], [1818, 188], [3049, 67], [3133, 66]], "atoms_Å": "Ta 0.000 0.000 0.000; C 1.222 2.212 2.962; C 0.188 1.088 2.969; C 0.637 -0.033 3.903; C -1.172 1.627 3.407; N 0.071 0.564 1.639; H 2.191 1.834 2.632; H 1.333 2.633 3.963; H 0.913 3.007 2.281; H 0.735 0.340 4.925; H 1.600 -0.431 3.583; H -0.091 -0.846 3.900; H -1.918 0.831 3.399; H -1.502 2.418 2.732; H -1.111 2.035 4.419; H -0.595 1.424 -0.897; H 1.641 -0.641 -0.284"}}, {"species": "H", "name": "hydrogen atom", "formula": "H", "smiles": "[H]", "spin": "doublet", "⟨S²⟩_in_ωB97M-V": 0.75}], "run_times": ["search over shapes, conformers and spins, with the learned potential OrbMol-v2, 2 runs (17 to 18 atoms): 65 to 82 s each on 4 vCPUs (AMD EPYC).", "PBE0-D3(BJ) relaxations and vibrations, in the DFT code, 2 runs (17 to 18 atoms): 257 to 660 s each on 8 vCPUs (AMD EPYC).", "single points in four functionals, with PBE0's charges and bond orders, in the DFT code, 2 runs (17 to 18 atoms): 171 to 312 s each on 8 vCPUs (AMD EPYC).", "PBE0-D3(BJ) relaxations and vibrations, in the DFT code (1 atoms): 4 s on 4 vCPUs (Intel Xeon).", "single points in four functionals, with PBE0's charges and bond orders, in the DFT code (1 atoms): 7 s on 4 vCPUs (Intel Xeon).", "PBE0 single points without and with spin–orbit coupling, in the DFT code, 2 runs (17 to 18 atoms): 14 to 78 s each on 8 vCPUs (AMD EPYC).", "CCSD(T) in a triple-zeta basis, and MP2 in a quadruple-zeta one, in the DFT code (18 atoms): 303 s on 16 vCPUs (AMD EPYC).", "CCSD(T) in a triple-zeta basis, and MP2 in a quadruple-zeta one, in the DFT code, in which at least one calculation stopped for want of memory (17 atoms): 306 s on 16 vCPUs (AMD EPYC).", "CCSD(T) in a triple-zeta basis, and MP2 in a quadruple-zeta one, in the DFT code (17 atoms): 1,196 s on 32 vCPUs (Intel Xeon).", "PBE0 single points without and with spin–orbit coupling, in the DFT code (1 atoms): 3 s on 4 vCPUs (AMD EPYC).", "CCSD(T) in a triple-zeta basis, and MP2 in a quadruple-zeta one, in the DFT code (1 atoms): 2 s on 4 vCPUs (AMD EPYC).", "PBE0-D3(BJ) single points of the two unrelaxed fragments, in the DFT code (17 atoms): 33 s on 4 vCPUs (AMD EPYC)."]}